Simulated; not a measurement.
{"formula": "Ba2Co(SeO3)2Cl2", "space_group": "Pnnm", "property": "lattice thermal conductivity", "of": {"temperature_K": 600}, "method": {"name": "the phonons' Boltzmann equation with three-phonon, four-phonon and isotope scattering but none by spins, and wave-like tunnelling between branches, on forces from r²SCAN+U", "program": "The DFT code, phono3py 4.13 and FourPhonon 1.3, with our own scripts for the force constants", "known_error": "In our tests near 300 K, some in PBEsol, crystals that were too anharmonic for this method or had imaginary modes came out at 0.3 to 4 times the measured value."}, "notes": ["Wavevectors q are in the reciprocal axes of the conventional cell.", "The remaining notes are on the crystal's structure and ground state.", "In our tests on oxides, the gap in r²SCAN with a U missed measured ones by 0.5 eV on average, and was about as often too wide as too narrow.", "r²SCAN+U can choose the wrong magnetic order, or give one to a crystal that really has none."], "caution": "Some of these results are doubtful; see the notes after them.", "structure": {"cell": {"a": 6.781, "b": 12.687, "c": 5.398}, "sites": [["Ba", "4g", 0.2981, 0.269, 0], ["Co", "2a", 0, 0, 0], ["Se", "4g", 0.2459, 0.5728, 0], ["Cl", "4g", 0.3218, 0.897, 0], ["O", "4g", 0.0881, 0.6745, 0], ["O", "8h", 0.1005, 0.1086, 0.2599]], "relaxed_in": "r²SCAN+U (U = 2.3 eV on Co)", "starting_structure": "a measured one from the Crystallography Open Database"}, "values": {"conductivity_W_per_m_K": null}, "ground_state": {"method": "r²SCAN+U", "program": "dft", "energy_above_hull_meV_per_atom": 0, "magnetic_order": "antiferromagnetic"}, "notes_on_the_results": {"notes": ["The conductivity isn't settled, since at 600 K the calculated widths of its phonons are on average 8.7% of their frequencies, and we trust this perturbation theory only up to 8%. Without four-phonon scattering, whose calculated rates are unsure once they are so high, the mean width would be 5.6%. The fitted force constants give no imaginary phonon.", "The solution itself came to 0.84 W/(m K), as a mean over directions. That and the figures below may be far off, and count as no values. In our tests, crystals that were too anharmonic mostly came out at 0.4 to 0.9 times their measured conductivities, but CuI at 4 times. The force constants were fitted to the forces in 28 randomly displaced supercells, with Born charges found by perturbation theory with PBEsol+U, on the crystal as relaxed in that, with a U of 3.32 eV on Co.", "By direction, the solution came to 0.87 W/(m K) along a, 0.57 along b and 1.07 along c.", "The forces are those of the antiferromagnetic state that was calculated, at 0 K. Its spins or orbitals then have less symmetry than the crystal, so the fit averages the force constants over their domains, and misses the harmonic forces by 0.3%. Heat that the spins carry is left out, and so is their scattering of phonons. That scattering would lower the lattice's part, above all where the spins are disordered. In our test at 300 K, MnF₂, MnO and MnTe, and NiO and Fe₂O₃ with a U, came out at 0.7 to 1.4 times their measured conductivities, but Cr₂O₃ at 3.4 times.", "The heat capacity is 2.19 MJ/(m³ K). In displacements as large as classical thermal motion's, the cubic forces are 24% of the harmonic ones. The strongest bonds set that figure, which says little of a loosely held atom. Over all the modes, most of which carry little heat, the phonons' widths are on average 8.7% of their frequencies, and would be 5.6% without four-phonon scattering. Four-phonon collisions make 27% of the scattering of those that carry the heat.", "Half of the heat is carried by phonons below 45 cm⁻¹, and nine tenths below 280, in a spectrum that reaches 841 and whose widest gap runs from 522 to 652. Half is carried by free paths of over 3.7 nm, in modes that hold 1.2% of the heat capacity. Half is carried by phonons that are faster than 2.0 km/s, and half by those that live longer than 2.0 ps. These medians follow whichever modes still carry the heat, so more scattering can raise them.", "By frequency, in steps of 100 cm⁻¹ from zero, the shares of the heat are 75, 11, 5, 1, 1, 1 and 4%, with 2% above 700. By branch, counted from the lowest at each wavevector, the first 6 carry 16, 21, 19, 3, 6 and 1%, and the other 72 together 35%.", "These are the 8 modes with the largest shares of the heat on this mesh of 189 wavevectors, each with its number of equivalent wavevectors, its frequency, speed and lifetime, and their joint share: branch 2 at q = (0, 0, 1/9), ×2, 18 cm⁻¹, 2.6 km/s, 17 ps, 3.9%; branch 3 at q = (1/7, 0, 1/9), ×4, 44 cm⁻¹, 4.2 km/s, 3.5 ps, 3.7%; branch 3 at q = (0, 0, 1/9), ×2, 33 cm⁻¹, 4.4 km/s, 5.2 ps, 3.3%; branch 2 at q = (1/7, 0, 0), ×2, 19 cm⁻¹, 2.6 km/s, 14 ps, 3.1%; branch 3 at q = (1/7, 0, 0), ×2, 29 cm⁻¹, 3.9 km/s, 5.3 ps, 2.8%; branch 3 at q = (0, 1/3, 0), ×2, 31 cm⁻¹, 3.0 km/s, 5.0 ps, 2.3%; branch 1 at q = (1/7, 0, 0), ×2, 17 cm⁻¹, 2.4 km/s, 11 ps, 2.2%; branch 5 at q = (1/7, 1/3, 0), ×4, 47 cm⁻¹, 3.2 km/s, 2.7 ps, 2.0%. The modes nearest Γ also stand for the longer waves that the mesh misses, so their shares, and those of the lowest frequencies, depend on the mesh. The four-phonon rates are sampled at random, so the lifetime and share of a mode that is scattered mostly that way can be far off.", "It would be 23% higher without four-phonon scattering, the same with one isotope of each element, and the same by relaxation times, which treat every collision as resisting the flow. Tunnelling between modes gives 46% of it, or 0.38 W/(m K), which is left out of the shares of the heat above. Our own correction for the longest sound waves, which phono3py's mesh samples poorly, gives 8% of the conductivity. In grains of 100 nm, whose walls scatter every phonon, it is 0.80 W/(m K), or 95% as much. That includes 0.38 W/(m K) of tunnelling, which was calculated again with the walls' scattering added to the modes' widths. Of the heat in those grains, tunnelling aside, half is carried below 47 cm⁻¹ and nine tenths below 293, and the lowest three branches carry 52%. With tunnelling, the conductivity within such a grain is 0.82 W/(m K) along a, 0.55 along b and 1.03 along c. Tunnelling isn't calculated again for the mean values without four-phonon scattering and with one isotope of each element, but is held at 0.38 W/(m K).", "By the fitted force constants, the lowest optical mode at Γ is 48 cm⁻¹, moving the atoms mostly along c, with 79% of its kinetic energy on Ba; and the lowest mode of the waves that double the cell, at q = (0, 1/2, 0), is 27 cm⁻¹, moving the atoms mostly along c, with 47% of its kinetic energy on Ba, 22% on Se and 14% on O. Under 40 cm⁻¹ the fit can be off by tens of cm⁻¹, and can hide a weak instability. A mode can be low because its atoms are heavy, so these shares needn't show which atom is held most loosely.", "At 600 K its phonons are strongly damped. Heat then also shifts their frequencies, which is left out, and can change the value by a third or more.", "A separate calculation of its harmonic spectrum, by frozen waves, found no imaginary mode at its own wavevectors."]}, "run_times": {"this_property": ["Drawing of randomly displaced supercells: 4 s on 4 vCPUs (AMD EPYC).", "r²SCAN+U single point, 32 runs (spin-polarised): from 63 s (156 atoms, 1 k-point) to 7.2 min (260 atoms, 2 k-points) on 16 vCPUs (AMD EPYC), summing to 75 min.", "PBEsol+U single point, 2 runs (52 atoms, 12 k-points, spin-polarised): 50 to 54 s each on 4 vCPUs (AMD EPYC).", "PBEsol+U single point (52 atoms, 54 k-points, spin-polarised): 46 s on 16 vCPUs (AMD EPYC).", "PBEsol+U search for the lowest filling of the orbitals (52 atoms, 4 k-points, spin-polarised, light settings): 2.8 min on 16 vCPUs (AMD EPYC).", "PBEsol+U relaxation (52 atoms, 12 k-points, spin-polarised, 7 steps): 45 s on 16 vCPUs (AMD EPYC).", "PBEsol+U single point with band energies, 3 runs (52 atoms, 54 k-points, spin-polarised): from 53 s (bands at 10 k-points) to 2.9 min (bands at 39 k-points) on 16 vCPUs (AMD EPYC), summing to 5.0 min.", "PBEsol+U DFPT permittivity and Born charges with their ground state (52 atoms, 12 k-points, further k-points of its own for the field's response, spin-polarised): 4.0 min on 16 vCPUs (AMD EPYC).", "phono3py and FourPhonon, phonon Boltzmann transport with three-phonon scattering and randomly sampled four-phonon processes, after a fit of force constants to given forces (26 atoms, 189 three-phonon q-points): 5.3 min on 16 vCPUs (Intel Xeon).", "Together these used 25 vCPU-hours."]}}